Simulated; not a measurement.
{"formula": "Zn2GeSiN4", "space_group": "I-4", "property": "point defect", "of": {"defect": "C on N's site"}, "method": {"name": "HSE06 supercell at one k-point, with the atoms held where r²SCAN left them after a search in PBEsol, and corrected for its size", "program": "VASP 6.6.1, with our DFT code for the band gap and the permittivities, and pydefect 0.10.1 for the correction", "known_error": "Only two deep acceptors' levels were checked, which were 0.06 and 0.13 eV deeper than measured."}, "notes": ["Charges from +3 to −1 were calculated, in a supercell of 80 atoms whose images lie 9.6 Å apart. There, at one mean-value k-point, away from Γ, VASP relaxed 15 defect structures with PBEsol, and then, with r²SCAN, the best at each charge that the defect held. A relaxation stops, often at its first step in the second functional, once it is predicted to gain under 4 meV more in the first or 8 meV in the second, and that gain is counted. One that runs out of steps may have up to 50 meV left. The size correction (after Kumagai and Oba) uses a static permittivity of 9.5 to 9.8 by axis.", "VASP then ran HSE06 on six of the defect's structures and on the perfect cell, with the atoms held. Those are the states that were stable in r²SCAN or might become so, and the hybrid hasn't tested any other charge. The valence-band top is the perfect cell's highest level, moved by r²SCAN's step from its k-point to the true top, and the gap of 4.0 eV is HSE06's by our DFT code.", "Only the nearest neighbours are listed, so longer bonds may be left out.", "The remaining notes are on the crystal's structure and ground state.", "The gap in r²SCAN is typically 20 to 30% too narrow, by our tests."], "caution": "Some of these results are doubtful; see the notes after them.", "values": {"host_band_gap_eV": 4.0, "stable_charges": null, "transition_levels": [{"charges": "+2/0", "above_valence_band_eV": null, "below_conduction_band_eV": null}, {"charges": "0/-1", "above_valence_band_eV": 1.66, "below_conduction_band_eV": 2.34}]}, "structure": {"cell": {"a": 4.496, "c": 8.515}, "sites": [["Zn", "2a", 0, 0, 0], ["Zn", "2c", 0, 0.5, 0.25], ["Ge", "2b", 0, 0, 0.5], ["Si", "2d", 0, 0.5, 0.75], ["N", "8g", 0.2059, 0.2607, 0.6299]], "relaxed_in": "r²SCAN", "starting_structure": "a calculated one from the Open Quantum Materials Database"}, "ground_state": {"method": "r²SCAN", "program": "our DFT code", "energy_above_hull_meV_per_atom": 9, "magnetic_order": "none"}, "notes_on_the_results": {"notes": ["At a charge of +1 it was run only without spin, between two states that have spin. So a lower state there may have been missed, and the level that skips it isn't settled.", "As the Fermi level rises through the gap, the defect's charge seems to go from +2 to 0, then −1. (+2/0) isn't settled, and came out 0.49 eV above the valence-band top and 3.51 eV below the conduction-band bottom. It takes more than one electron at once (negative U), and there the charge +1 lies 0.40 eV higher. (0/−1) lies 1.66 eV above the valence-band top and 2.34 eV below the conduction-band bottom.", "Counting from the valence-band top, the study from r²SCAN's energies, in the same gap, has (+3/+2) at 0.11 eV; (+2/+1) at 0.41 eV; (+1/0) at 0.50 eV; (0/−1) at 1.81 eV.", "At a charge of −1, it has 1 Si at 1.78 Å, 1 Ge at 1.86 Å and 2 Zn at 1.97 Å, where N had 1 Si at 1.75 Å, 1 Ge at 1.86 Å and 2 Zn at 2.04 Å. At a charge of 0, with one unpaired electron and 49% of the atoms' spin on one C, it has 1 Si at 1.82 Å, 1 Ge at 1.91 Å and 2 Zn at 2.05 Å, where N had 1 Si at 1.75 Å, 1 Ge at 1.86 Å and 2 Zn at 2.04 Å. At a charge of +2, with one unpaired electron and 39% of the atoms' spin on one C, it has 1 N at 1.51 Å, 1 Si at 1.79 Å, 1 Ge at 1.98 Å and 1 Zn at 2.11 Å, where N had 1 Si at 1.75 Å, 1 Ge at 1.86 Å and 2 Zn at 2.04 Å (of which 1 Zn is now 2.97 Å away), and lies 0.7 Å off the site, and one N atom has moved 0.7 Å towards the defect's site.", "At a charge of +3, HSE06 leaves a force of 1.0 eV/Å, net of any in the perfect cell, on an atom of a localised state that misses being stable by 0.07 eV, so that state might gain up to some tenths of an eV by relaxing.", "HSE06 often makes so wide a gap too narrow, by a few tenths of an eV or, in the widest, by over 2 eV, so levels may lie further from one edge or both than is given, and one just inside the true gap may be missed.", "Another form of this crystal is 4 meV per atom lower, so this one may be unstable to a distortion that this supercell can't hold."]}, "run_times": {"this_property": ["Our DFT code, r²SCAN single point (8 atoms, 5×5×5 k-mesh): 5 s on 4 vCPUs (AMD EPYC).", "Our DFT code, HSE06 single point with band energies (8 atoms, 75 k-points, bands at 3 k-points): 25 s on 16 vCPUs (AMD EPYC).", "Our DFT code, r²SCAN single point with band energies (8 atoms, 245 k-points, bands at 4 k-points): 7 s on 4 vCPUs (AMD EPYC).", "Our DFT code, r²SCAN DFPT Γ-point phonons, permittivity and Born charges with their ground state (8 atoms, 5×5×5 k-mesh, further k-points of its own for the field's response): 21 s on 16 vCPUs (Intel Xeon).", "pydefect, finite-size charge corrections, 26 runs: 2 to 5 s each on 4 vCPUs (AMD EPYC), summing to 74 s.", "Its runs, timed or not, include those on the perfect crystal, and the semilocal search for the defect's structures."]}}